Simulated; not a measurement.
{"guest": "Ge", "face": "Al₃Sc(111)", "about": "Ge in place of Al, from the face inwards. That bears on whether it gathers at the face of a growing film of Al3Sc, or is buried in it. The face was cut from the crystal with a = 4.09 Å, with Al and Sc outermost.", "method": "Plane-wave PAW DFT in VASP 6.6.1, with its usual datasets at 450 eV. rev-vdW-DF2 made the structures, from the proposals of the learned potential PET-MAD. RPBE, BEEF-vdW and r²SCAN+rVV10 are single points on those, with all lengths scaled to each one's own lattice. The face is an ideal one, in a small cell with no other defect, and energies are electronic unless they say otherwise. The slab is Al54Sc18, 12.0 Å thick with its lowest 24 atoms held, in a cell of 0.87 nm² by 25.3 Å. Its k-mesh is 2×2 shifted for structures and 4×4 shifted for energies, which are extrapolated from a Gaussian smearing of 0.2 eV, and have a dipole correction. The slab's runs have no spin, and each state was tested for a magnet from one start in rev-vdW-DF2. Against rev-vdW-DF2's, lengths are +1.1% in RPBE, +0.1% in BEEF-vdW, -0.3% in r²SCAN+rVV10. The guest is counted from solid Ge, and the atom that it replaces from solid Al, which needn't be in equilibrium with this compound.", "search": "One Al atom was replaced in each of 3 of its planes. At each site, PET-MAD relaxed 32 starts up to 1.5 Å off the site, and DFT the lowest one or two that stayed within 2.4 Å of it and left the other atoms on theirs. Any structure in which whole planes of the film had slid was set aside, even if lower, since these values are for the unfaulted film. The guest may be lower between the atoms, on top of the face, or where a neighbour has filled the site, none of which is sought here, and nor is any barrier.", "known_errors": ["Our check against measurements, mostly quoted ones, had only lone atoms in pure metals, with no halogen and only two on a lattice site. It added the interstitials' zero-point energies. For the deepest H's energy against the enthalpy of solution in the bulk, in 14 cases (H), rev-vdW-DF2 was off by a mean 0.11 eV (24% of their mean size), and by 21% in the changes between them, which met our mark. The first figure is 42% in RPBE, 52% in BEEF-vdW and 23% in r²SCAN+rVV10. For the face's state against the deepest, beside the enthalpy of segregation, in 15 cases (C, S, Si and H), rev-vdW-DF2 was off by a mean 0.29 eV (23% of their mean size), and by 56% in the changes between them, which missed our mark. The first figure is 25% in RPBE, 25% in BEEF-vdW and 30% in r²SCAN+rVV10. Those on a lattice site were off by 0.70 eV (50%) and 0.75 eV (79%), against measurements that we had marked beforehand as weak.", "In random samples, the differences between a case's states and tops moved by a mean 0.01 eV (1% of their mean size) and at most 0.10 eV, in 174 cases, with two more k-points each way in rev-vdW-DF2. Lone atoms' formation energies then moved by a mean 0.01 eV (1% of their mean size) and at most 0.14 eV, in 171 cases. The Bader charges' grid wasn't tested.", "Our DFT code, a second code with its own datasets, differed on the energies between states and tops by a mean 0.02 eV (1% of their mean size) and at most 0.14 eV, in 122 cases, and in r²SCAN+rVV10 by a mean 0.02 eV (1% of their mean size) and at most 0.15 eV, in 122 cases. It didn't repeat the formation energies.", "On lattice sites, a larger slab moved those differences in rev-vdW-DF2 by a mean 0.11 eV (13% of their mean size) and at most 0.53 eV, in 18 cases, and the formation energies by a mean 0.09 eV (5% of their mean size) and at most 0.59 eV, in 20 cases.", "Between the atoms, a larger slab moved those differences in rev-vdW-DF2 by a mean 0.08 eV (4% of their mean size) and at most 0.37 eV, in 9 cases, and the formation energies by a mean 0.05 eV (4% of their mean size) and at most 0.20 eV, in 9 cases.", "With three times the starts, on the same potential, 1 of 119 states and 1 of 15 tops were new or over 0.05 eV lower."], "sites": [{"site_under_the_outermost_atoms_Å": 0.0, "the_guest_lies": "in the site", "formation_energy_eV": {"rev-vdW-DF2": -0.5, "RPBE": -0.46, "BEEF-vdW": -0.49, "r²SCAN+rVV10": -0.49, "range": "0.04 eV, 8% of their mean size", "signs": "agree"}, "energy_over_that_at_4.9_Å_eV": {"rev-vdW-DF2": -0.5, "RPBE": -0.54, "BEEF-vdW": -0.6, "r²SCAN+rVV10": -0.54, "range": "0.10 eV, 18% of their mean size", "signs": "agree"}, "in_rev-vdW-DF2": {"move_off_the_site_Å": 0.02, "height_over_the_clean_face's_outermost_atoms_Å": -0.02, "nearest_neighbours_Å": {"Sc": [2.84, 2.84, 3.06], "Al": [2.9, 2.9, 2.96, 2.96, 3.02, 3.02]}, "bader_charge_e": -1.04, "largest_move_of_a_film_atom_Å": 0.07, "it_and_its_neighbours_Å": "Ge 0.00 0.00 -0.02; Sc -2.45 1.40 -0.24; Sc 2.44 -1.42 -0.24; Al 2.49 1.48 -0.07; Al 0.03 2.90 -0.07; Al -0.01 -2.96 -0.07; Al -2.56 -1.49 -0.07; Al 1.66 0.02 -2.55; Al -0.81 1.45 -2.55; Sc -0.84 -1.45 -2.58"}}, {"site_under_the_outermost_atoms_Å": 2.5, "the_guest_lies": "in the site", "formation_energy_eV": {"rev-vdW-DF2": -0.16, "RPBE": -0.07, "BEEF-vdW": -0.04, "r²SCAN+rVV10": -0.12, "range": "0.12 eV, of values near zero", "signs": "agree"}, "energy_over_that_at_4.9_Å_eV": {"rev-vdW-DF2": -0.16, "RPBE": -0.14, "BEEF-vdW": -0.16, "r²SCAN+rVV10": -0.16, "range": "0.02 eV, 13% of their mean size", "signs": "agree"}, "in_rev-vdW-DF2": {"move_off_the_site_Å": 0.04, "height_over_the_clean_face's_outermost_atoms_Å": -2.53, "nearest_neighbours_Å": {"Sc": [2.75, 2.83, 2.83, 2.84], "Al": [2.87, 2.87, 2.98, 2.98, 3.01, 3.01, 3.05, 3.05]}, "bader_charge_e": -1.26, "largest_move_of_a_film_atom_Å": 0.12, "it_and_its_neighbours_Å": "Ge 0.00 0.00 -2.53; Sc 0.84 1.45 -0.34; Sc 2.48 -1.37 -2.59; Sc -2.43 1.46 -2.59; Sc -0.80 -1.38 -4.88; Al 0.00 -2.87 -2.50; Al -2.49 -1.43 -2.50; Al -0.81 1.51 -4.96; Al 1.71 0.05 -4.96; Al 2.60 1.51 -2.54; Al 0.01 3.01 -2.54; Al 0.84 -1.44 0.02; Al -1.67 0.01 0.03"}}, {"site_under_the_outermost_atoms_Å": 4.9, "the_guest_lies": "in the site", "formation_energy_eV": {"rev-vdW-DF2": 0.0, "RPBE": 0.07, "BEEF-vdW": 0.12, "r²SCAN+rVV10": 0.04, "range": "0.12 eV, of values near zero", "signs": "too near zero to tell"}, "in_rev-vdW-DF2": {"move_off_the_site_Å": 0.01, "height_over_the_clean_face's_outermost_atoms_Å": -4.93, "nearest_neighbours_Å": {"Sc": [2.8, 2.84, 2.84, 2.84], "Al": [2.92, 2.92, 2.94, 2.94, 2.95, 2.95, 3.0, 3.0]}, "bader_charge_e": -1.28, "largest_move_of_a_film_atom_Å": 0.08, "it_and_its_neighbours_Å": "Ge 0.00 0.00 -4.93; Sc 0.82 1.42 -2.66; Sc -2.45 1.43 -4.92; Sc 2.46 -1.41 -4.92; Sc -0.81 -1.41 -7.26; Al 0.00 -2.92 -4.92; Al -2.53 -1.46 -4.92; Al 1.70 0.03 -7.33; Al -0.82 1.49 -7.33; Al 2.55 1.48 -4.94; Al 0.01 2.95 -4.94; Al 0.88 -1.47 -2.47; Al -1.71 0.02 -2.47"}}], "run_times": ["rev-vdW-DF2 single points on a crystal at several volumes in VASP, 3 runs (1 to 4 atoms): 364 to 756 s each on 16 vCPUs (AMD EPYC).", "RPBE single points on a crystal at several volumes in VASP, 3 runs (1 to 4 atoms): 19 to 40 s each on 16 vCPUs (AMD EPYC).", "BEEF-vdW single points on a crystal at several volumes in VASP, 3 runs (1 to 4 atoms): 347 to 414 s each on 16 vCPUs (AMD EPYC).", "r²SCAN+rVV10 single points on a crystal at several volumes in VASP, 3 runs (1 to 4 atoms): 100 to 207 s each on 16 vCPUs (AMD EPYC).", "a search with the learned potential PET-MAD, 4 runs (72 atoms): 64 to 95 s each on 16 vCPUs (AMD EPYC).", "rev-vdW-DF2 relaxation of a slab in VASP, with the learned potential PET-MAD choosing the steps, 5 runs (72 atoms): 353 to 415 s each on 16 vCPUs (AMD EPYC).", "rev-vdW-DF2 single point on a slab in VASP, with Bader's charges by critic2, 4 runs (72 atoms): 544 to 700 s each on 16 vCPUs (AMD EPYC).", "RPBE, BEEF-vdW and r²SCAN+rVV10 single points on a slab in VASP, 4 runs (72 atoms): 2,425 to 3,156 s each on 16 vCPUs (AMD EPYC, Intel Xeon).", "rev-vdW-DF2 test for spin in VASP, 4 runs (72 atoms): 769 to 1,203 s each on 16 vCPUs (AMD EPYC, Intel Xeon)."]}